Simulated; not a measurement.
{"formula": "CaCo2Cl6", "space_group": "C2/m", "property": "effective masses", "method": {"name": "r²SCAN+U+rVV10 without spin–orbit coupling or phonons, as the bare bands' conductivity masses, averaged over each edge's carriers at 300 K", "program": "The DFT code and BoltzTraP2 26.3.1"}, "notes": ["The layers lie in the ab plane.", "A carrier's mass is the harmonic mean over directions.", "The distance to the next band is the least at one k-point, among the states within 0.1 eV of the edge.", "The masses are averaged over magnetic domains.", "The moments are held in their order, which a real crystal may have lost at 300 K. Another order, even of nearly the same energy, can halve or double a heavy mass.", "Values are capped at 50 mₑ. A heavier mass is only rough, and the interpolation's noise can make it far too light.", "These masses can depend strongly on the U, and with the same U two codes differed by a quarter in one of our tests. Real carriers in such a crystal may hop as small polarons, which are left out.", "The remaining notes are on the crystal's structure and ground state.", "In our tests on five chlorides and bromides, the gap in r²SCAN with a U was up to 1.5 eV too narrow.", "r²SCAN+U+rVV10 can choose the wrong magnetic order, or give one to a crystal that really has none."], "caution": "Some of these results are doubtful; see the notes after them.", "structure": {"cell": {"a": 12.352, "b": 3.859, "c": 9.896, "beta": 93.02}, "sites": [["Ca", "2a", 0, 0, 0], ["Co", "4i", 0.2799, 0, 0.287], ["Cl", "4i", 0.0996, 0, 0.247], ["Cl", "4i", 0.1618, 0, 0.6056], ["Cl", "4i", 0.3605, 0, 0.0784]], "relaxed_in": "r²SCAN+U+rVV10 (U = 2.3 eV on Co)", "starting_structure": "a calculated one from the Alexandria database"}, "values": {"electron_mass_mₑ": 16, "electron_masses_by_direction_mₑ": {"along b": 6.7, "along [101]": "over 50", "at 12° from [10−1]": "over 50"}, "electron_mass_within_layers_mₑ": 12, "electron_density_of_states_mass_mₑ": 17, "effective_density_of_conduction_states_at_300_K_per_cm3": 1.7e+21, "distance_to_the_next_conduction_band_of_its_spin_eV": 0.0, "hole_mass_mₑ": 6.9, "hole_masses_by_direction_mₑ": {"along a": 4.9, "along b": 6.6, "normal to the ab plane": 13}, "hole_mass_within_layers_mₑ": 5.6, "hole_density_of_states_mass_mₑ": 5.8, "effective_density_of_valence_states_at_300_K_per_cm3": 3.5e+20, "distance_to_the_next_valence_band_of_its_spin_eV": 0.0}, "ground_state": {"method": "r²SCAN+U+rVV10", "program": "dft", "energy_above_hull_meV_per_atom": 90, "magnetic_order": "antiferromagnetic"}, "notes_on_the_results": {"notes": ["Electrons: 6.69 mₑ along b, 54 along [101] and 64 at 12° from [10−1], with a harmonic mean of 16.3. Within the layers the mass runs from 6.69 mₑ along b to 58 along a, with a harmonic mean of 12.0, or 11.8 with the heavier counted as 50. Their density-of-states mass, with all bands and valleys, is 16.8 mₑ. At the edge's own wavevector, the next band of its spin lies 0.02 eV higher. Among the states within 0.1 eV of the edge, that vertical distance falls to zero.", "The magnetic cell is twice as large as the crystal's primitive cell. That folds the bands, so the next band can be the same one, brought from another wavevector."], "on_the_method": {"known_error": "We have no test on magnets or on bands as narrow as its electrons' and holes', whose masses depend strongly on the functional and the U, and whose real carriers often hop as small polarons."}}, "run_times": {"this_property": ["r²SCAN+U+rVV10 single point with band energies, 4 runs (18 atoms, 96 k-points, spin-polarised): from 59 s (bands at 71 k-points) to 2.4 min (bands at 320 k-points) on 16 vCPUs (Intel Xeon), summing to 7.5 min.", "BoltzTraP2, band interpolation and Boltzmann transport (18 atoms, 26 bands, 323 irreducible k-points): 6 s on 4 vCPUs (Intel Xeon).", "Together these used 2.0 vCPU-hours."]}}